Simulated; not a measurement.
{"formula": "Ag2AuAlF6", "space_group": "C2/m", "property": "dielectric response", "method": {"name": "r²SCAN perturbation theory, at 0 K", "program": "dft", "known_error": "In our tests against measurements, in r²SCAN, electronic permittivities under 5, in transition metals' compounds, were typically 10% off (4 crystals), and static ones under 20 were 4% off (85, mostly measured at room temperature)."}, "notes": ["The indices and the reflectance, at normal incidence, hold well below the gap and above the vibrations, and the polarisability is by Clausius and Mossotti's relation. A single permittivity is a mean over directions, and the single index and the reflectance follow from the mean electronic permittivity. The principal indices are listed lowest first, and the birefringence is their spread.", "Tensors have x along a and y in the plane of a and b, and a Born tensor is that of the atom at its site's listed position, with a row for each direction of the field. An element's sites are numbered in the structure's order.", "The listed frequencies are harmonic, at Γ and transverse, with each degenerate set given once. Stability away from Γ wasn't calculated.", "The values leave out spin–orbit coupling.", "The remaining notes are on the crystal's structure and ground state.", "r²SCAN puts Cu's and Ag's filled d levels too high, so such a compound's gap is typically 1 to 2 eV too narrow, and can close."], "caution": "Some of these results are doubtful; see the notes after them.", "values": {"static_permittivity": 7.16, "electronic_permittivity": 3.61, "ionic_permittivity": 3.56, "refractive_index": 1.9, "principal_refractive_indices": [1.768, 1.778, 2.129], "birefringence": 0.361, "reflectance_below_the_gap": 0.096, "electronic_polarisability_Å3_per_formula_unit": 15.0, "static_permittivity_tensor": [[6.63, 0, -1.09], [0, 7.55, 0], [-1.09, 0, 7.31]], "electronic_permittivity_tensor": [[3.37, 0, -0.54], [0, 3.16, 0], [-0.54, 0, 4.28]], "born_charges_e": [{"site": "Ag", "mean": 1.37, "tensor": [[1.68, 0, 0.12], [0, 1.17, 0], [0.03, 0, 1.26]]}, {"site": "Au", "mean": 1.03, "tensor": [[1.84, 0, 0.65], [0, 0.76, 0], [0.58, 0, 0.51]]}, {"site": "Al", "mean": 3.11, "tensor": [[3.6, 0, -0.12], [0, 2.94, 0], [0.35, 0, 2.79]]}, {"site": "F1", "mean": -1.06, "tensor": [[-1.77, 0, 0.02], [0, -0.61, 0], [-0.17, 0, -0.79]]}, {"site": "F2", "mean": -1.19, "tensor": [[-1.31, -0.01, -0.2], [-0.39, -1.21, 0.16], [-0.16, 0.24, -1.06]]}], "infrared_active_frequencies_cm-1": [76, 87, 114, 116, 125, 207, 247, 258, 298, 371, 372, 454, 525, 590, 601], "permittivity_that_each_adds": [0.35, 0.09, 0.73, 0.0, 0.8, 0.02, 0.24, 0.06, 0.19, 0.13, 0.21, 0.2, 0.18, 0.15, 0.19], "other_optical_frequencies_cm-1": [56, 70, 96, 120, 175, 184, 295, 318, 331, 426, 434, 569], "highest_polar_longitudinal_frequency_cm-1": 667}, "structure": {"cell": {"a": 6.937, "b": 8.334, "c": 5.043, "beta": 111.84}, "sites": [["Ag", "4g", 0, 0.1757, 0], ["Au", "2c", 0, 0, 0.5], ["Al", "2d", 0, 0.5, 0.5], ["F", "4i", 0.3141, 0, 0.6873], ["F", "8j", 0.149, 0.3477, 0.7383]], "relaxed_in": "r²SCAN", "starting_structure": "a calculated one from the Alexandria database"}, "ground_state": {"method": "r²SCAN", "program": "dft", "energy_above_hull_meV_per_atom": 47, "magnetic_order": "none"}, "notes_on_the_results": {"notes": ["The k-mesh may be coarse for the vibrations. It wasn't refined further, since a small error in their forces would change the static permittivity by under 4%.", "Of the 3.56 that the ions add to the mean permittivity, 0.80 comes from the vibration at 125 cm⁻¹ (kinetic energy 53% F and 35% Ag), 0.73 from that at 114 cm⁻¹ (64% F and 22% Au) and 0.35 from that at 76 cm⁻¹ (55% Ag and 40% Au). The polar vibrations' mean frequency, weighted by what each adds and taken over inverse squares, is 136 cm⁻¹.", "The lowest optical vibration's kinetic energy is 76% Ag and 24% F, and the highest one's 58% Al and 42% F.", "The structure's symmetry forbids piezoelectricity."]}, "run_times": {"this_property": ["r²SCAN DFPT Γ-point phonons, permittivity and Born charges with their ground state (10 atoms, 120 k-points, further k-points of its own for the field's response): 37 s on 16 vCPUs (AMD EPYC)."]}}